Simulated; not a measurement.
{"film": "RuAl", "face": "RuAl(100)", "precursor": "Ru(tmm)(CO)3", "co_reactants": ["AlH3(N(CH3)3)"], "abbreviations": {"tmm": "trimethylenemethane, C4H6"}, "about": "A calculated cycle of thermal atomic layer deposition (ALD), in growth on one face of the film itself, so it says nothing of nucleation on another material. Its values are calculated, and use a measurement only where they say so. The precursor and the process may never have been tried, and volatility wasn't calculated. * marks an adsorbed species, (g) a gas and (s) a solid. Formulas show which atoms are joined, and no multiple bonds.", "caveat": "In rev-vdW-DF2's tests of this slab with Cl, CO and an adatom, a finer k-mesh than the energies' moved an energy of adsorption by up to 0.02 eV (0.9%), a wider cell (where the site was the same) by 0.02 eV (0.9%), and more held layers by 0.02 eV (1.2%), where the percentages are of those energies' mean size.", "series": ["Thermal ALD on RuAl(100) with AlH3(N(CH3)3), in which the metal's precursor changes", "Thermal ALD on RuAl(100) from Ru(tmm)(CO)3, in which the co-reactant changes", "Thermal ALD from Ru(tmm)(CO)3 and AlH3(N(CH3)3), in which the film or its face changes"], "conditions": "Ru(tmm)(CO)3 at 10 Pa for 2 s, then AlH3(N(CH3)3) at 100 Pa for 10 s, each followed by 5 s in vacuum.", "method": {"slab": "The slab was cut from the crystal at rev-vdW-DF2's lattice (a = 2.993 Å), and is 8.8 Å thick, with its lowest 57% of atoms held and Al outermost. In rev-vdW-DF2 it had the lowest surface energy of 8 endings of 5 low-index faces that aren't polar, each in its smallest cell, at chemical potentials midway between those of the film's equilibria with its two neighbouring solids.", "dft": "Plane-wave PAW DFT in our DFT code. Each adsorbed fragment and each step was calculated alone on a slab about 11 to 14 Å wide. Learned potentials proposed poses and paths, and rev-vdW-DF2 gave the structures and the adsorbates' harmonic vibrations. r²SCAN+rVV10, optB88-vdW and RPBE are single points on those. optB88-vdW is close kin to rev-vdW-DF2, so their agreement shows little. RPBE has no dispersion, and can leave a molecule unbound on those structures, which acts as a false barrier to its landing, so its kinetics means little for bulky precursors.", "network": "The steps were listed by rule: the loss of each ligand, the scissions of small fragments, chosen transfers of H and of ligands, and the ways to volatile products. A step outside that list may be faster. A metal complex or silane that any of our cycles doses is taken only in the pose in which it lands, even where a step makes it on the face. Some have a form that is lower by 0.2 to about 2 eV, so such a step can be far too slow. A larger ligand breaks down only by the one or two routes that a rough search with the learned potential PET-MAD found easiest, and takes H in one order. That choice matters: for one Ru precursor, adding other cycles' carbon fragments cut the growth 7 to 600 times, and the precursor's own deposition thousands of times. The co-reactant by itself runs on all this cycle's steps, which depend on the precursor's ligands, so its own deposit, and whether growth counts as self-limited, can differ greatly between cycles on one face.", "rates": "Harmonic transition-state theory, on the adsorbates' own modes less a saddle's lowest, with those under 50 cm⁻¹ raised to that, and ideal gases with their full entropy. There's no tunnelling, and equivalent paths count once. Diffusion and a molecule's landing in its adsorbed state are assumed to have no barrier. An atom joins or leaves a solid, with no barrier, as a bare adatom. On a flat face a lone one usually lies well above the solid, so the last ligand may leave more easily at a real step or island. A metal atom can also do so with one of the face's O, as at a kink, and in a further run with one halogen. Either can give etching, which may or may not be real. Where DFT's layers of a compound film's own elements, or of Al or Zn, gather into islands, atoms also pass straight between those and the solids, which can speed etching as well as growth, though a step's values are a lone adatom's. Other atoms first have to leave theirs.", "simulation": "Our own mean-field rate equations, with 15 sites a nm² and nothing fitted to measurements, ran from the clean face for up to 100 cycles. Residues can go on building up for thousands, so even a growth that isn't marked as still changing may later fall, or stop. By-products never return, one with a metal, Si or B but no C or H leaves no faster than its vapour pressure in that functional allows (where it isn't also a reactant, and the calculated solids and 100 Pa of O2 can make it up; RPBE's is often many powers of ten above the others', and can give false etching), and the face keeps its structure. In a cycle, residues stay on top and block the face, and a solid that their chemical potentials favour is only noted. The precursor was also run by itself, on the steps that all its cycles on this face share, and once more with its metal's carbides, nitrides, oxides and phosphides free to grow and one atomic layer of the film within reach. Any carbon of its own can also become graphite, with no barrier, in a third such run, and in no other. In those three its own O, and its N except on a nitride, are crowded as its other fragments are. No other solid has a surface of its own, so the model can miss the growth of an oxide that ends a real window. The cycles ended sooner only where they repeated exactly, or were very slow to integrate. Any others are marked as still changing if their deposit varied by over 5% plus 0.005 atoms a nm² in the last 30, unless they swing. A swing's mean can depend on the time steps. The metal and each calculated compound of the film's two elements can grow, with no barrier to nucleation or to mixing, though a bare metal atom reaches a compound only through its pure solid, and one atomic layer of the earlier film can react in each cycle, or in the whole of a reactant's run by itself. Many windows rest on that depth. Bare foreign adatoms that are under 1e-20 a site name no solid, unless the face also holds islands of them, or bare carbon chains.", "crowding": "A fragment's binding weakens as in DFT's layers of it, or of one with the same two or more atoms other than H, and steeply beyond the densest, which a small cell can make too sharp for a large ligand. Any other, and NH3, is raised by the layer's spreading pressure times its van der Waals footprint, and if it's volatile by at most its binding. Any attraction in DFT's layers is left out, unless single atoms gather into islands. A gas with a calculated vapour pressure counts as volatile above 1e-4 Pa, a sharp switch that can itself start or stop the growth. Only this cycle's own layers lend their curves, so another cycle on this face may crowd the same fragment differently. A molecule that may lie on top of the layer takes almost no room, so one that evaporates slowly can pile up past a layer. A metal complex's saddle is raised as its reactants are, and any other by the mean of its two sides. There are no hydrogen bonds between unlike species, so NH3 and H2O are hindered too much. In 5678 of our rev-vdW-DF2 calculations of a fragment or a saddle in a layer of another, made after this rule was chosen, the mean rise was 0.52 eV, and 0.80 eV by this rule, whose mean error was 0.50 eV (77% of the rises' mean size). 40% of those layers were of O, CO, Cl or F, and 75% on pure metals. A full layer can jam, since a step's products need their whole size in it, which can give a false lack of growth. Growth can be very sensitive to those sizes: making one residue 7% smaller cut one cycle's a hundredfold, and giving fragments that differ only in H their own sizes, in place of one, moved some onsets by over 200 K, in several functionals alike. The model also assumes that H crowds only H, that bare metal atoms crowd only each other, that a co-reactant's own O, N, halogen, Si, B, Al or Zn species crowd only each other (but for O beside a halide or oxide precursor), and that all the rest crowd each other. In DFT's layers those groups do crowd each other. The assumption stands in for a real layer's defects and for reactions on top of it, so the groups' amounts can add up to more than a real face holds. One further run has a single group. Where a layer was calculated in two cells, and its lone fragment binds more strongly in the wider one than in the narrower, that gain is left out, as is any smaller repulsion. Once off its Al, the alane's amine is crowded with the precursor's residues, on its own layer's curve, but is raised by at most its binding."}, "checks_against_measurements": ["This model missed our pass mark against published processes (70% of each outcome right, and temperatures within 50 K, better than guessing their median and 75% in order). So did an earlier version, whose cases guided its changes. It ran at its own doses, on flat faces, and is fitted to no case, but wasn't built blind to any. Growth counted, self-limited or not, at any temperature that the paper tried, unless one foreign solid stayed favoured. The figures are rev-vdW-DF2's. Its new cases are too few for a pass. Of 6 processes that grew the metal, it grew it in 3, but all of those are just old cases with one more dose. In 6 that grew an oxide or a nitride, it grew no metal, but nothing else either. For 7 precursors, its temperatures of decomposition were a mean 219 K from the published ones (42% of the absolute temperature; +162 K with its sign), or 120 K (23%; +40 K) if their carbon can become graphite, against 85 K for guessing their median. Many of the published ones are only upper bounds, and one is disputed. On the old cases, which are no test of the changes, it grew the metal in 19 of the 24 that did (RPBE in 4, and rev-vdW-DF2 in 2 if every adsorbate crowds every other), and wrongly in 3 of the 11 that didn't. It was off by 78 K (16%; +58 K) in 18 lowest reported temperatures of growth, against 47 K for guessing, and by 267 K (50%; +255 K) in 8 of decomposition, or 126 K (24%; +37 K) with graphite, against 86 K. Temperatures outside 50 to 650 °C count as those ends, and without graphite 9 of the 15 precursors didn't decompose below 650 °C. Most of the processes that grew the metal burn the ligands of Ru, Rh or Ir, and none confirms the model's growth from a chloride, or of a silicide or an aluminide.", "Against the tabulated enthalpies of 26 whole reactions of 12 precursors (halides, carbonyls and RuO₄), for each molecule of precursor, the mean absolute error was 1.57 eV (47% of the mean size) in rev-vdW-DF2, 1.59 (47%) in r²SCAN+rVV10, 1.94 (57%) in optB88-vdW and 1.76 (52%) in RPBE. Every one was too far uphill in every method, so the methods' spread doesn't show this error. VASP repeated three of them in all but RPBE, and was a further 0.05 to 0.36 eV uphill (2% to 13% of the error). In rev-vdW-DF2, 93 differences between them of over 0.3 eV (5.1 on average) were 15% off, and 95% had the right sign. So rev-vdW-DF2 missed our pass mark (0.5 eV and 15%). For 3 that burn two precursors' ligands, the mean absolute error was 5.53 eV (8.9% of the mean size) in rev-vdW-DF2, 4.46 (7.1%) in r²SCAN+rVV10, 5.67 (9.1%) in optB88-vdW and 4.88 (7.8%) in RPBE. So rev-vdW-DF2 missed our pass mark (the same).", "Against 15 barriers of small molecules on Ru, Rh, Ir and NiAl, derived from measurements (three are those of functionals that match molecular beams, one of them RPBE), the mean absolute error was 0.41 eV (46% of the mean size) in rev-vdW-DF2, 0.50 (55%) in r²SCAN+rVV10, 0.35 (39%) in optB88-vdW and 0.16 (18%) in RPBE. On average rev-vdW-DF2 put the 7 from the gas 0.56 eV (77%) too low, the 5 splittings on the surface 0.29 eV (31%) too low and the 3 recombinations 0.28 eV (22%) too high. In rev-vdW-DF2, 29 differences between them of over 0.2 eV (0.87 on average) were 58% off, and 86% had the right sign. So rev-vdW-DF2 missed our pass mark (0.2 eV and 25%, with differences under 50% off and 85% right in sign). RPBE met it. Trends between faces are barely tested. No measured case had a halogen, a precursor or a large ligand, or was on Mo or a silicide.", "Against 9 binding energies of H, O and small molecules on Ru, Rh and Ir, derived from measurements, the mean absolute error was 0.33 eV (29% of the mean size) in rev-vdW-DF2, 0.49 (43%) in r²SCAN+rVV10, 0.33 (29%) in optB88-vdW and 0.29 (25%) in RPBE. In rev-vdW-DF2, all of them were too strong. RPBE's error is mostly that of NH₃ and two alkanes, which it binds too weakly or not at all. In rev-vdW-DF2, 7 differences between them of over 0.2 eV (0.61 on average) were 25% off, and 100% had the right sign. So rev-vdW-DF2 missed our pass mark (0.2 eV and 25%, with differences under 50% off and 85% right in sign). Trends between faces are barely tested. No measured case had a halogen, a precursor or a large ligand, or was on Mo or a compound."], "this_network": {"fragments": 90, "steps": {"with a saddle": 135, "with no saddle on their lowest proposed path": 2, "with an estimated top": 1}, "layers": 20}, "how_steps_are_given": "Each functional's list is the reaction energy and the barrier (electronic, in eV), and log10 of the rate constant per second at 200, 300 and 400 °C. All are for the bare face, and count from reactants that lie apart, so crowding changes them. A rate is the constant times each reactant's coverage, and a landing's is for one site at its dose's pressure. The bonds and the prefactor are rev-vdW-DF2's, and the prefactor goes with the electronic barrier at 300 °C. The lists of fastest steps rank only scissions, chosen transfers and desorption, and not additions or most other reverse steps, which may be faster.", "cycle": {"simulation": "rev-vdW-DF2's at 375 °C", "outcome": "unlimited growth, off the film's composition, with solid C favoured; the co-reactant by itself, from the clean face, goes on depositing its own metal", "its last cycle's balance for each Ru atom, to two figures, without traces but with side reactions, which an endless supply of gas can make huge": "Ru(tmm)(CO)3(g) + 870000 AlH3(N(CH3)3)(g) → 0.11 Ru4Al13(s) + 0.56 RuAl6(s) + 210000 Al(s) + 660000 AlH3(g) + 0.99 CH3C(CH2)CH3(g) + 870000 N(CH3)3(g) + 2.9 CO(g) + 310000 H2(g) + 0.085 CH4(g) + 0.084 H2O(g)", "route": "One closed route along that cycle's net flows, for one unit of RuAl6. Others run beside it, so its net reaction needn't be the balance.", "net": {"reaction": "Ru(tmm)(CO)3(g) + 6 AlH3(N(CH3)3)(g) → RuAl6(s) + CH3C(CH2)CH3(g) + 6 N(CH3)3(g) + 3 CO(g) + 8 H2(g)", "electronic energy, and free energy at 200, 300 and 400 °C with each gas at 1 bar, in eV": {"rev-vdW-DF2": [-0.83, -7.78, -9.16, -10.54], "r²SCAN+rVV10": [-0.81, -7.76, -9.14, -10.52], "optB88-vdW": [0.24, -6.71, -8.09, -9.47], "RPBE": [-2.43, -9.38, -10.76, -12.14]}, "agreement": "The functionals agree on the sign at 300 °C, where they differ by up to 2.67 eV, or 29% of its mean size.", "by_other_methods": {"about": "Enthalpy at 298 K, partly from measurement. The gases and the solid's free atoms are in each method, in Gaussians, with rev-vdW-DF2's vibrations. The atoms condense by their elements' measured enthalpies of sublimation (CRC Handbook, 2000), and a compound forms from its elements in rev-vdW-DF2. It has no spin–orbit coupling, whose lowering of a heavy atom would put deposition further downhill. No rate or simulation uses it. Against the tabulated enthalpies of 12 reductions of gaseous halides and oxides by H₂, the mean absolute error was 0.46 eV (20% of the mean size) in ωB97M-V, 0.55 (23%) in ωB97M(2) and 0.35 (15%) in CCSD(T). So ωB97M-V missed our pass mark (0.5 eV and 15%). On the 26 reactions by which the slabs' methods were checked, the mean absolute error was 0.72 eV (21% of the mean size) in ωB97M-V, 0.85 (25%) in ωB97M(2) and 0.32 (9.4%) in CCSD(T). On the 3 that burn ligands, the mean absolute error was 1.68 eV (2.7% of the mean size) in ωB97M-V, 1.68 (2.7%) in ωB97M(2) and 0.32 (2.1%) in CCSD(T) (on the 1 that gave a value). No scored case had Rh or Ir.", "enthalpy_at_25_°C_eV": {"CCSD(T)": -1.09, "ωB97M-V": -1.29, "ωB97M(2)": -0.37}}}, "doses": [{"dose": "Ru(tmm)(CO)3", "sum": "6 Al(s) + Ru(tmm)(CO)3(g) → RuAl6(s) + tmm* + 3 CO(g)", "steps": [{"step": "Ru(tmm)(CO)3(g) → Ru(tmm)(CO)3*", "rev-vdW-DF2": [-1.53, 0.0, 3.7, 3.7, 3.6], "r²SCAN+rVV10": [-1.53, 0.0, 3.7, 3.7, 3.6], "optB88-vdW": [-1.71, 0.0, 3.7, 3.7, 3.6], "RPBE": [-0.26, 0.0, 1.3, 0.9, 0.7]}, {"step": "Ru(tmm)(CO)3* → Ru(CO)3* + tmm*", "note": "Its top is the highest of several saddles.", "rev-vdW-DF2": [-2.79, 0.27, 10.2, 10.7, 11.0], "r²SCAN+rVV10": [-2.73, 0.34, 9.4, 10.0, 10.5], "optB88-vdW": [-2.75, 0.27, 10.1, 10.6, 11.0], "RPBE": [-2.91, 0.3, 9.8, 10.4, 10.8], "bonds_at_the_saddle": "Ru–C 2.21 Å", "log10_prefactor": 13.0}, {"step": "Ru(CO)3* → Ru(CO)2* + CO*", "rev-vdW-DF2": [0.96, 1.55, -3.7, -0.9, 1.1], "r²SCAN+rVV10": [1.18, 1.76, -6.0, -2.8, -0.6], "optB88-vdW": [0.87, 1.52, -3.4, -0.7, 1.2], "RPBE": [0.83, 1.77, -6.1, -2.9, -0.6], "bonds_at_the_saddle": "Ru–C 3.48 Å", "log10_prefactor": 12.7}, {"step": "Al(s) → Al*", "times": "6", "reaction_energy_eV": {"rev-vdW-DF2": 0.77, "r²SCAN+rVV10": 1.05, "optB88-vdW": 0.68, "RPBE": 0.73}}, {"step": "Ru(CO)2* + tmm* → Ru(tmm)(CO)2*", "rev-vdW-DF2": [0.29, 0.62, 6.4, 7.5, 8.3], "r²SCAN+rVV10": [0.16, 0.49, 7.7, 8.6, 9.2], "optB88-vdW": [0.34, 0.66, 6.0, 7.2, 8.0], "RPBE": [0.54, 0.81, 4.3, 5.8, 6.8], "bonds_at_the_saddle": "Ru–C 2.85 Å", "log10_prefactor": 13.0}, {"step": "Ru(tmm)(CO)2* → Ru(tmm)(CO)* + CO*", "rev-vdW-DF2": [1.07, 1.44, -3.1, -0.4, 1.4], "r²SCAN+rVV10": [1.0, 1.43, -2.9, -0.3, 1.5], "optB88-vdW": [1.14, 1.34, -2.1, 0.4, 2.1], "RPBE": [0.96, 1.56, -4.4, -1.5, 0.5], "bonds_at_the_saddle": "Ru–C 2.77 Å", "log10_prefactor": 12.2}, {"step": "Ru(tmm)(CO)* → Ru(tmm)* + CO*", "rev-vdW-DF2": [1.4, 1.48, -3.1, -0.4, 1.6], "r²SCAN+rVV10": [1.55, 1.55, -3.9, -1.0, 1.1], "optB88-vdW": [1.32, 1.47, -3.0, -0.3, 1.7], "RPBE": [1.22, 1.6, -4.4, -1.4, 0.7], "bonds_at_the_saddle": "Ru–C 2.44 Å", "log10_prefactor": 12.7}, {"step": "Ru(tmm)* → Ru(CH2C(CH)CH2)* + H*", "rev-vdW-DF2": [0.76, 1.69, -4.0, -1.1, 0.9], "r²SCAN+rVV10": [1.13, 1.81, -5.2, -2.1, 0.1], "optB88-vdW": [0.59, 1.74, -4.5, -1.5, 0.6], "RPBE": [0.82, 1.77, -4.8, -1.8, 0.3], "bonds_at_the_saddle": "C–H 1.40 Å", "log10_prefactor": 13.8}, {"step": "Ru(CH2C(CH)CH2)* → Ru* + CH2C(CH)CH2*", "rev-vdW-DF2": [0.09, 0.81, 4.1, 5.6, 6.6], "r²SCAN+rVV10": [0.25, 0.94, 2.7, 4.5, 5.7], "optB88-vdW": [0.0, 0.74, 4.8, 6.2, 7.2], "RPBE": [-0.03, 0.73, 4.9, 6.3, 7.2], "bonds_at_the_saddle": "Ru–C 2.73 Å", "log10_prefactor": 12.7}, {"step": "CH2C(CH)CH2* + H* → tmm*", "rev-vdW-DF2": [-0.74, 0.81, 4.1, 5.6, 6.7], "r²SCAN+rVV10": [-0.96, 0.63, 6.1, 7.3, 8.1], "optB88-vdW": [-0.68, 0.96, 2.6, 4.3, 5.6], "RPBE": [-0.78, 0.9, 3.2, 4.9, 6.0], "bonds_at_the_saddle": "C–H 1.42 Å", "log10_prefactor": 12.8}, {"step": "CO* → CO(g)", "times": "3", "rev-vdW-DF2": [0.86, 0.86, 6.8, 8.2, 9.2], "r²SCAN+rVV10": [0.86, 0.86, 6.7, 8.2, 9.1], "optB88-vdW": [0.88, 0.88, 6.6, 8.0, 9.0], "RPBE": [0.59, 0.59, 9.6, 10.5, 11.1], "log10_prefactor": 15.7}, {"step": "Ru* → Ru(s)", "reaction_energy_eV": {"rev-vdW-DF2": -1.54, "r²SCAN+rVV10": -1.83, "optB88-vdW": -1.37, "RPBE": -1.11}}, {"step": "1/6 Ru(s) + Al* → 1/6 RuAl6(s)", "times": "6", "reaction_energy_eV": {"rev-vdW-DF2": -1.14, "r²SCAN+rVV10": -1.45, "optB88-vdW": -1.07, "RPBE": -1.1}}]}, {"dose": "AlH3(N(CH3)3)", "sum": "6 AlH3(N(CH3)3)(g) + tmm* → 6 Al(s) + CH3C(CH2)CH3(g) + 6 N(CH3)3(g) + 8 H2(g)", "steps": [{"step": "AlH3(N(CH3)3)(g) → AlH3(N(CH3)3)*", "times": "6", "rev-vdW-DF2": [-2.11, 0.0, 4.9, 4.9, 4.9], "r²SCAN+rVV10": [-2.33, 0.0, 4.9, 4.9, 4.9], "optB88-vdW": [-2.07, 0.0, 4.9, 4.9, 4.9], "RPBE": [-1.28, 0.0, 4.9, 4.9, 4.9]}, {"step": "AlH3(N(CH3)3)* → AlH3* + N(CH3)3*", "times": "6", "rev-vdW-DF2": [0.11, 0.75, 6.8, 8.1, 9.0], "r²SCAN+rVV10": [0.17, 0.89, 5.4, 6.9, 8.0], "optB88-vdW": [0.09, 0.74, 6.9, 8.2, 9.0], "RPBE": [0.17, 0.61, 8.3, 9.3, 10.0], "bonds_at_the_saddle": "Al–N 4.18 Å", "log10_prefactor": 14.7}, {"step": "N(CH3)3* → N(CH3)3(g)", "times": "6", "rev-vdW-DF2": [0.99, 0.99, 7.2, 8.8, 9.9], "r²SCAN+rVV10": [1.07, 1.07, 6.4, 8.1, 9.3], "optB88-vdW": [1.05, 1.05, 6.6, 8.3, 9.5], "RPBE": [0.17, 0.17, 13.0, 13.1, 13.1], "log10_prefactor": 17.5}, {"step": "AlH3* → AlH2* + H*", "times": "6", "rev-vdW-DF2": [0.36, 0.83, 4.9, 6.3, 7.3], "r²SCAN+rVV10": [0.65, 1.09, 2.2, 4.1, 5.5], "optB88-vdW": [0.33, 0.84, 4.8, 6.3, 7.3], "RPBE": [0.28, 0.8, 5.2, 6.6, 7.6], "bonds_at_the_saddle": "Al–H 3.27 Å", "log10_prefactor": 13.6}, {"step": "AlH2* → AlH* + H*", "times": "6", "rev-vdW-DF2": [0.51, 0.82, 4.4, 5.9, 7.0], "r²SCAN+rVV10": [0.71, 1.06, 1.9, 3.8, 5.2], "optB88-vdW": [0.47, 0.75, 5.2, 6.6, 7.5], "RPBE": [0.43, 0.86, 4.0, 5.6, 6.7], "bonds_at_the_saddle": "Al–H 3.61 Å", "log10_prefactor": 13.1}, {"step": "AlH* → Al* + H*", "times": "6", "rev-vdW-DF2": [0.35, 0.68, 5.4, 6.7, 7.6], "r²SCAN+rVV10": [0.51, 0.93, 2.8, 4.5, 5.8], "optB88-vdW": [0.31, 0.61, 6.2, 7.3, 8.1], "RPBE": [0.26, 0.7, 5.2, 6.6, 7.5], "bonds_at_the_saddle": "Al–H 3.46 Å", "log10_prefactor": 12.7}, {"step": "tmm* + H* → CH3C(CH2)CH2*", "rev-vdW-DF2": [0.06, 1.0, 2.8, 4.6, 5.9], "r²SCAN+rVV10": [-0.15, 0.82, 4.7, 6.2, 7.2], "optB88-vdW": [0.15, 1.14, 1.3, 3.4, 4.9], "RPBE": [0.03, 1.12, 1.5, 3.5, 5.0], "bonds_at_the_saddle": "C–H 1.55 Å", "log10_prefactor": 13.4}, {"step": "CH3C(CH2)CH2* + H* → CH3C(CH2)CH3*", "rev-vdW-DF2": [0.23, 1.31, -0.8, 1.6, 3.3], "r²SCAN+rVV10": [0.25, 1.42, -2.0, 0.6, 2.4], "optB88-vdW": [0.26, 1.33, -1.1, 1.4, 3.1], "RPBE": [0.26, 1.35, -1.3, 1.2, 2.9], "bonds_at_the_saddle": "C–H 1.70 Å", "log10_prefactor": 13.1}, {"step": "CH3C(CH2)CH3* → CH3C(CH2)CH3(g)", "rev-vdW-DF2": [0.82, 0.82, 8.7, 10.2, 11.2], "r²SCAN+rVV10": [0.66, 0.66, 10.5, 11.6, 12.4], "optB88-vdW": [0.92, 0.92, 7.6, 9.3, 10.5], "RPBE": [0.01, 0.01, 13.0, 13.1, 13.1], "log10_prefactor": 17.4}, {"step": "2 H* → H2*", "times": "8", "rev-vdW-DF2": [0.34, 1.19, 0.7, 2.8, 4.3], "r²SCAN+rVV10": [0.15, 1.0, 2.8, 4.5, 5.8], "optB88-vdW": [0.44, 1.35, -1.0, 1.4, 3.2], "RPBE": [0.33, 1.31, -0.6, 1.8, 3.5], "bonds_at_the_saddle": "H–H 1.11 Å", "log10_prefactor": 13.3}, {"step": "H2* → H2(g)", "times": "8", "rev-vdW-DF2": [0.05, 0.05, 11.7, 11.7, 11.6], "r²SCAN+rVV10": [0.04, 0.04, 11.8, 11.7, 11.6], "optB88-vdW": [0.06, 0.06, 11.6, 11.6, 11.5], "RPBE": [-0.01, 0.0, 12.3, 12.1, 12.0], "log10_prefactor": 12.1}, {"step": "Al* → Al(s)", "times": "6", "reaction_energy_eV": {"rev-vdW-DF2": -0.77, "r²SCAN+rVV10": -1.05, "optB88-vdW": -0.68, "RPBE": -0.73}}]}]}, "competing_reactions": {"fastest_steps_of_each_reactant_and_ligand": {"Ru(tmm)(CO)3*": [{"step": "Ru(tmm)(CO)3* → Ru(CO)3* + tmm*", "values": "as above"}, {"step": "Ru(tmm)(CO)3* → Ru(tmm)(CO)2* + CO*", "note": "Its top is the highest of several saddles.", "rev-vdW-DF2": [-1.54, 0.36, 8.5, 9.1, 9.5], "r²SCAN+rVV10": [-1.4, 0.45, 7.6, 8.4, 8.9], "optB88-vdW": [-1.54, 0.46, 7.5, 8.2, 8.8], "RPBE": [-1.54, 0.76, 4.3, 5.6, 6.6], "bonds_at_the_saddle": "Ru–C 2.58 Å", "log10_prefactor": 12.3}, {"step": "Ru(tmm)(CO)3* → Ru(tmm)(CO)3(g)", "rev-vdW-DF2": [1.53, 1.53, 1.8, 4.6, 6.5], "r²SCAN+rVV10": [1.53, 1.53, 1.8, 4.6, 6.5], "optB88-vdW": [1.71, 1.71, 0.0, 3.1, 5.2], "RPBE": [0.26, 0.26, 13.0, 13.1, 13.1], "log10_prefactor": 18.1}], "AlH3(N(CH3)3)*": [{"step": "AlH3(N(CH3)3)* → AlH3* + N(CH3)3*", "values": "as above"}, {"step": "AlH3(N(CH3)3)* → AlH2(N(CH3)3)* + H*", "rev-vdW-DF2": [0.66, 0.88, 4.6, 6.1, 7.2], "r²SCAN+rVV10": [0.79, 1.01, 3.2, 5.0, 6.2], "optB88-vdW": [0.63, 0.86, 4.7, 6.3, 7.3], "RPBE": [0.59, 0.84, 5.0, 6.5, 7.5], "bonds_at_the_saddle": "Al–H 3.76 Å", "log10_prefactor": 13.9}, {"step": "AlH3(N(CH3)3)* → AlH3(N(CH3)3)(g)", "rev-vdW-DF2": [2.11, 2.11, -3.4, 0.4, 3.0], "r²SCAN+rVV10": [2.33, 2.33, -5.8, -1.6, 1.3], "optB88-vdW": [2.07, 2.07, -3.0, 0.7, 3.2], "RPBE": [1.28, 1.28, 5.4, 7.7, 9.2], "log10_prefactor": 18.9}], "tmm*": [{"step": "tmm* → CH2C(CH)CH2* + H*", "rev-vdW-DF2": [0.74, 1.56, -2.1, 0.5, 2.4], "r²SCAN+rVV10": [0.96, 1.58, -2.4, 0.3, 2.2], "optB88-vdW": [0.68, 1.64, -3.0, -0.2, 1.8], "RPBE": [0.78, 1.68, -3.4, -0.6, 1.4], "bonds_at_the_saddle": "C–H 1.42 Å", "log10_prefactor": 14.2}], "CO*": [{"step": "CO* → CO(g)", "values": "as above"}, {"step": "CO* → C* + O*", "rev-vdW-DF2": [-0.47, 0.68, 4.5, 5.7, 6.5], "r²SCAN+rVV10": [-0.29, 0.87, 2.5, 4.0, 5.1], "optB88-vdW": [-0.59, 0.61, 5.3, 6.3, 7.0], "RPBE": [-0.27, 1.0, 1.1, 2.9, 4.1], "bonds_at_the_saddle": "C–O 2.13 Å", "log10_prefactor": 11.7}], "N(CH3)3*": [{"step": "N(CH3)3* → N(CH3)3(g)", "values": "as above"}, {"step": "N(CH3)3* → CH3N(CH2)CH3* + H*", "rev-vdW-DF2": [-0.06, 1.38, -0.6, 1.7, 3.3], "r²SCAN+rVV10": [0.17, 1.44, -1.1, 1.3, 3.0], "optB88-vdW": [-0.16, 1.45, -1.3, 1.1, 2.8], "RPBE": [-0.04, 1.52, -2.0, 0.5, 2.3], "bonds_at_the_saddle": "C–H 1.48 Å", "log10_prefactor": 13.9}]}, "the_precursor_alone": {"about": "One dose and purge of the precursor on the clean face at 400 °C, in rev-vdW-DF2's simulation.", "gases_given_off_less_taken_up_per_nm2": {"CO(g)": 3.6, "Ru(tmm)(CO)3(g)": -2.0, "H2(g)": 0.6, "C2H2(g)": 0.041, "CH3C(CH2)CH3(g)": 0.018, "CH3CCH(g)": 0.0053}, "left_on_each_nm2": {"tmm*": 1.2, "Ru(CO)2*": 1.1, "CH2C(C)CH2*": 0.47, "CH2C(CH)CH2*": 0.18}, "one_of_its_routes": "Ru(tmm)(CO)3(g) → Ru(CO)2* + tmm* + CO(g)", "steps": [{"step": "Ru(tmm)(CO)3(g) → Ru(tmm)(CO)3*", "values": "as above"}, {"step": "Ru(tmm)(CO)3* → Ru(CO)3* + tmm*", "values": "as above"}, {"step": "Ru(CO)3* → Ru(CO)2* + CO*", "values": "as above"}, {"step": "CO* → CO(g)", "values": "as above"}]}, "by_thermodynamics": {"about": "Each reactant's most favourable overall reaction by itself or with the film, whatever its rate, among the calculated solids and this network's gases, by rev-vdW-DF2's free energy at 300 °C.", "Ru(tmm)(CO)3": {"reaction": "2 RuAl(s) + Ru(tmm)(CO)3(g) → Al2O3(s) + 3 Ru(s) + 11/2 C(s) + 3/2 CH4(g)", "electronic energy, and free energy at 200, 300 and 400 °C with each gas at 1 bar, in eV": {"rev-vdW-DF2": [-11.11, -10.55, -10.43, -10.3], "r²SCAN+rVV10": [-11.76, -11.2, -11.08, -10.95], "optB88-vdW": [-11.56, -11.0, -10.88, -10.75], "RPBE": [-7.97, -7.41, -7.29, -7.16]}, "agreement": "The functionals agree on the sign at 300 °C, where they differ by up to 3.79 eV, or 38% of its mean size."}, "AlH3(N(CH3)3)": {"reaction": "AlH3(N(CH3)3)(g) → AlN(s) + 3 CH4(g)", "electronic energy, and free energy at 200, 300 and 400 °C with each gas at 1 bar, in eV": {"rev-vdW-DF2": [-4.87, -5.97, -6.21, -6.44], "r²SCAN+rVV10": [-5.29, -6.39, -6.63, -6.86], "optB88-vdW": [-4.94, -6.04, -6.27, -6.5], "RPBE": [-4.98, -6.09, -6.32, -6.55]}, "agreement": "The functionals agree on the sign at 300 °C, where they differ by up to 0.42 eV, or 7% of its mean size."}}, "decomposition_in_the_gas": {"method": "Single points in Gaussian bases in our DFT code, on PBE0-D3(BJ) structures, for the single steps that a search with the learned potential OrbMol-v2 found likeliest. Saddles have transition-state theory's rates, and bonds that break without one a ceiling, from rejoining at every collision. The rates are for 10 Pa of the vapour in 100 Pa of N2, and are forward ones alone, so less is lost where the products rejoin. Surfaces, chains and routes of several steps aren't counted, and can be far faster. Against 5 measured rates of silanes' and aluminium alkyls' eliminations at high pressure, the rates were off by a mean factor of 18.1 in ωB97M-V, 19.8 in PBE0-D3(BJ) and 86.0 in r²SCAN-D4. As free-energy barriers, in ωB97M-V, 8 differences between them of over 0.2 eV (0.68 on average) were 29% off, and 100% had the right sign. So ωB97M-V missed our pass mark (tenfold, with differences under 50% off and 85% right in sign). No transition metal's rate was checked, nor the slowing at low pressure. These rates aren't in the simulation.", "Ru(tmm)(CO)3": {"fastest_at_400_°C": "Ru(tmm)(CO)3 → Ru(tmm)(CO)2 + CO", "log10 of a ceiling on the calculated channels' forward rate per second at 200, 300 and 400 °C": {"ωB97M-V": [-0.9, 2.5, 4.6], "PBE0-D3(BJ)": [-3.2, 0.6, 3.2], "r²SCAN-D4": [-3.7, 0.2, 2.9], "ωB97M(2)": [-2.6, 1.1, 3.6], "CCSD(T)": [-1.5, 2.0, 4.3]}}, "AlH3(N(CH3)3)": {"fastest_at_400_°C": "AlH3(N(CH3)3) → AlH3 + N(CH3)3", "log10 of a ceiling on the calculated channels' forward rate per second at 200, 300 and 400 °C": {"ωB97M-V": [2.3, 4.2, 5.3], "PBE0-D3(BJ)": [2.3, 4.2, 5.3], "r²SCAN-D4": [2.0, 4.1, 5.2], "ωB97M(2)": [2.2, 4.2, 5.3], "CCSD(T)": [2.1, 4.1, 5.3]}}}}, "simulated_growth": {"about": "Simulated every 25 °C. Growth is the metal's atoms a nm² in the last cycle, and counts from 0.15. It's unlimited, as in chemical vapour deposition, if it's over 30 or if a dose of the precursor by itself still deposits over a quarter as much after 200 to 1,900 s of it, on the shared steps, which lack any traps or routes that this cycle's add. That deposit may then still be changing, by tenfold or more. What one reactant deposits otherwise is named at about that share, and etching is a net loss of the metal. Such rates assume an endless supply of gas. Self-limited growth needn't be saturated, since the cycle may clear the residues that stop a reactant by itself. A window is where growth is self-limited, the metal's share of the deposit is within 9 at.% of the film's, the precursor doesn't go on depositing with its residues, and no foreign solid is named. One is named only if it's favoured at the end of every dose (in unlimited growth, of the precursor's), among the elements and the incomplete set of compounds, nearly all binary, that were calculated. The face also has to hold over one atom a nm² of each of its foreign elements, even if only in whole ligands, so a solid may be favoured within a window too. Of several, the one that gains most for each of its atoms is named, though another may be more stable. All four functionals put every checked deposition from a halide, a carbonyl or RuO4 too far uphill, by about half of its enthalpy's mean size, so a lack of growth, or etching, may be false even where they agree.", "doubt": "Any metal from the precursor by itself grows at this compound face's rates, though it would soon cover the face, so such growth may be false. The precursor's carbon has no sink in the model's main runs, so any that stays shuts the face, and limits the growth by assumption. A lack of deposition by the precursor alone, or a window's upper end, is therefore no sign that it's stable. In the other limit, if its carbon can also become graphite with no barrier, which may be too easy, the precursor alone first goes on depositing at 400 °C in rev-vdW-DF2. Only bare C atoms and chains become graphite, so any other fragments can jam the face, and delay that by over 100 K. No calculated solid limits how fast AlH3 can leave, so that volatility is assumed.", "rev-vdW-DF2": {"outcomes": {"50 to 100 °C": "no growth of RuAl, with solid C favoured", "125 °C": "no growth of RuAl, with solid Al2O3 favoured", "150 °C": "no growth of RuAl, with solid Al2O3 favoured; the co-reactant by itself, from the clean face, goes on depositing its own metal", "175 to 350 °C": "the cycles deposit an excess of the co-reactant's metal, with solid Al2O3 favoured; the co-reactant by itself, from the clean face, goes on depositing its own metal", "375 to 650 °C": "unlimited growth, off the film's composition, with solid C favoured; the co-reactant by itself, from the clean face, goes on depositing its own metal"}, "°C": [100, 150, 200, 250, 300, 350, 400], "Ru in a cycle": [0, 0, 0, 0, 0, 0.042, 0.79], "Al in a cycle": [0.012, 0.44, 14, 230, 2600, 21000, 120000], "Ru from the precursor alone, with no sink for its carbon": [0, 0, 0, 0, 0.0059, 0.022, 0.25], "Ru from the precursor alone, if its residues can form solids, and its carbon graphite, with no barrier": [0, 0, 0, 0, 0.0059, 0.023, 0.21], "atoms from AlH3(N(CH3)3) alone, in one dose after a long exposure of the clean face": [0.0068, 0.37, 12, 230, 2600, 21000, 120000], "C left in broken ligands by its first dose": [0, 0.0054, 0.028, 0.059, 0.18, 0.76, 2.7], "at_150_°C_where_the_cycles_give_no_growth": {"left_on_each_nm2": {"Al*": 7.1, "H*": 5.6, "AlH3*": 5.4, "Ru(CO)3*": 2.9}}}, "r²SCAN+rVV10": {"outcomes": {"50 to 200 °C": "no growth of RuAl, with solid C favoured", "225 °C": "no growth of RuAl, with solid Al2O3 favoured; the co-reactant by itself, from the clean face, goes on depositing its own metal", "250 to 325 °C": "the cycles deposit an excess of the co-reactant's metal, with solid Al2O3 favoured; the co-reactant by itself, from the clean face, goes on depositing its own metal", "350 °C": "the cycles deposit an excess of the co-reactant's metal, with solid Al4C3 favoured; the co-reactant by itself, from the clean face, goes on depositing its own metal", "375 to 425 °C": "the cycles deposit an excess of the co-reactant's metal, off the film's composition, with solid Al4C3 favoured; the co-reactant by itself, from the clean face, goes on depositing its own metal", "450 to 650 °C": "unlimited growth, off the film's composition, with solid C favoured; the co-reactant by itself, from the clean face, goes on depositing its own metal"}, "°C": [100, 150, 200, 250, 300, 350, 400], "Ru in a cycle": [0, 0, 0, 0, 0, 0.14, 0.94], "Al in a cycle": [0, 0, 0.039, 1.2, 20, 180, 1600], "Ru from the precursor alone, with no sink for its carbon": [0, 0, 0, 0, 0, 0.021, 0.085], "Ru from the precursor alone, if its residues can form solids, and its carbon graphite, with no barrier": [0, 0, 0, 0, 0, 0.021, 0.061], "atoms from AlH3(N(CH3)3) alone, in one dose after a long exposure of the clean face": [0, 0, 0.026, 0.91, 18, 180, 1600], "still_changing_in_the_last_cycle": "225 °C", "C left in broken ligands by its first dose": [0, 0, 0.011, 0.023, 0.052, 0.19, 0.83], "at_225_°C_where_the_cycles_give_no_growth": {"left_on_each_nm2": {"AlH3*": 5.4, "Al*": 5.1, "Ru(CO)3*": 2.4, "H*": 0.68}, "most_limiting_step": "The face is still slowly filling with O, of which the doses remove less than they bring."}}, "optB88-vdW": {"outcomes": {"50 to 100 °C": "no growth of RuAl, with solid C favoured", "125 to 150 °C": "no growth of RuAl, with solid Al2O3 favoured", "175 to 325 °C": "the cycles deposit an excess of the co-reactant's metal, with solid Al2O3 favoured; the co-reactant by itself, from the clean face, goes on depositing its own metal", "350 to 400 °C": "the cycles deposit an excess of the co-reactant's metal, off the film's composition, with solid Al2O3 favoured; the co-reactant by itself, from the clean face, goes on depositing its own metal", "425 °C": "the cycles deposit an excess of the co-reactant's metal, off the film's composition; the co-reactant by itself, from the clean face, goes on depositing its own metal", "450 to 475 °C": "unlimited growth, off the film's composition, with solid C favoured; a dose converts or removes nearly all of the main solid within reach, so the amounts may depend on that assumed depth; the co-reactant by itself, from the clean face, goes on depositing its own metal", "500 to 650 °C": "unlimited growth, off the film's composition, with solid C favoured; the co-reactant by itself, from the clean face, goes on depositing its own metal"}, "°C": [100, 150, 200, 250, 300, 350, 400], "Ru in a cycle": [0, 0, 0, 0, 0, 0.3, 2.1], "Al in a cycle": [0.012, 0.093, 6.5, 110, 1300, 11000, 66000], "Ru from the precursor alone, with no sink for its carbon": [0, 0, 0, 0.029, 0, 0.012, 0.076], "Ru from the precursor alone, if its residues can form solids, and its carbon graphite, with no barrier": [0, 0, 0, 0.029, 0, 0.013, 0.098], "atoms from AlH3(N(CH3)3) alone, in one dose after a long exposure of the clean face": [0.008, 0.15, 5.8, 110, 1300, 11000, 66000], "still_changing_in_the_last_cycle": "125 to 150 °C", "C left in broken ligands by its first dose": [0, 0, 0.036, 0.091, 0.2, 0.6, 2.3], "at_150_°C_where_the_cycles_give_no_growth": {"left_on_each_nm2": {"H*": 11, "Al*": 6.0, "AlH3*": 5.4, "Ru(CO)3*": 2.9}}}, "RPBE": {"outcomes": {"50 to 75 °C": "no growth of RuAl, with solid C favoured", "100 to 150 °C": "no growth of RuAl, with solid Al2O3 favoured", "175 to 350 °C": "the cycles deposit an excess of the co-reactant's metal, with solid Al2O3 favoured; the co-reactant by itself, from the clean face, goes on depositing its own metal", "375 to 500 °C": "the cycles deposit an excess of the co-reactant's metal; the co-reactant by itself, from the clean face, goes on depositing its own metal", "525 to 575 °C": "unlimited growth, off the film's composition, with solid C favoured; the co-reactant by itself, from the clean face, goes on depositing its own metal", "600 to 650 °C": "unlimited growth, off the film's composition; the co-reactant by itself, from the clean face, goes on depositing its own metal"}, "°C": [100, 150, 200, 250, 300, 350, 400], "Ru in a cycle": [0, 0, 0, 0, 0, 0, 0], "Al in a cycle": [0, 0.11, 6.7, 120, 1400, 10000, 51000], "Ru from the precursor alone, with no sink for its carbon": [0, 0, 0, 0, 0, 0, 0], "Ru from the precursor alone, if its residues can form solids, and its carbon graphite, with no barrier": [0, 0, 0, 0, 0, 0, 0], "atoms from AlH3(N(CH3)3) alone, in one dose after a long exposure of the clean face": [0, 0.15, 6.0, 120, 1400, 10000, 51000], "still_changing_in_the_last_cycle": "150 °C", "C left in broken ligands by its first dose": [0, 0, 0, 0.013, 0.026, 0.07, 0.26], "at_150_°C_where_the_cycles_give_no_growth": {"left_on_each_nm2": {"AlH3*": 5.4, "H*": 5.1, "Al*": 3.6, "Ru(CO)3*": 1.1}}}, "rev-vdW-DF2, if every adsorbate crowds every other": {"50 to 75 °C": "no growth of RuAl", "100 to 150 °C": "no growth of RuAl, with solid C favoured", "175 to 300 °C": "no growth of RuAl, with solid Al2O3 favoured; the co-reactant by itself, from the clean face, goes on depositing its own metal", "325 to 350 °C": "the cycles deposit an excess of the co-reactant's metal, with solid Al2O3 favoured; the co-reactant by itself, from the clean face, goes on depositing its own metal", "375 to 425 °C": "the cycles deposit an excess of the co-reactant's metal, off the film's composition, with solid Al2O3 favoured; the co-reactant by itself, from the clean face, goes on depositing its own metal", "450 to 650 °C": "unlimited growth, off the film's composition, with solid C favoured; the co-reactant by itself, from the clean face, goes on depositing its own metal"}}, "one_simulated_cycle": {"about": "Cycle 42 of rev-vdW-DF2's simulation at 375 °C, on each nm². Only the largest amounts are given.", "doses": [{"dose": "Ru(tmm)(CO)3", "gases_given_off_less_taken_up": {"CO(g)": 0.72, "Ru(tmm)(CO)3(g)": -0.25, "H2(g)": 0.09}, "left_after_its_purge": {"Al*": 8.4, "Ru(CO)2*": 3.3, "tmm*": 0.15, "CH2C(C)CH2*": 0.078}, "change_in_solids": {"Al(s)": -1.1, "RuAl6(s)": 0.14, "Ru4Al13(s)": 0.027}}, {"dose": "AlH3(N(CH3)3)", "gases_given_off_less_taken_up": {"AlH3(N(CH3)3)(g)": -220000, "N(CH3)3(g)": 220000, "AlH3(g)": 170000, "H2(g)": 79000, "CH3C(CH2)CH3(g)": 0.25, "CH4(g)": 0.022, "H2O(g)": 0.021}, "left_after_its_purge": {"Al*": 8.5, "Ru(CO)2*": 3.3}, "change_in_solids": {"Al(s)": 53000}}]}, "simulated_window_up_to_400_°C": {"rev-vdW-DF2": "none", "r²SCAN+rVV10": "none", "optB88-vdW": "none", "RPBE": "none", "agreement": "No functional has one.", "rev-vdW-DF2, if every adsorbate crowds every other": "none"}}